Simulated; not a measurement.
{"material": "amorphous Ti₇₀Si₁₅Ge₉La₆ oxide", "family": "optical oxide films and glasses", "design": {"base": "Ti", "second": "Ge", "second_percent": 9, "third": "Si", "third_percent": 15, "fourth": "La", "fourth_percent": 6}, "nominal_atomic_percent": {"Ge": 3.03, "La": 2.02, "O": 66.33, "Si": 5.05, "Ti": 23.57}, "method": "One cell of this glass, which learned potentials quenched from the melt and DFT then relaxed. One cell's values scatter about the glass's. Springs kept the hot anions from pairing. So fast a quench leaves more disorder than a real glass has, and the composition may really crystallise or unmix. VASP then calculated the cells in r²SCAN+rVV10 at one k-point, without spin. A learned potential proposes how the ions follow a strain or a field, and directions in which it slides are pinned. That can leave one cell's modulus a fifth too high. The moduli are Voigt's averages, an upper bound. Neighbours are counted within 1.32 times the cation's usual distance to its three nearest anions, and their means are over the cations. The mean bond length averages each kind of bond's median. The formation energy is from the elements' crystals and molecules, with no correction. The electrons' responses are plain r²SCAN's. The spectrum is of independent electrons on a finer mesh, with the empty bands raised by HSE06's shift. Tauc's line is fitted where α is 30,000 to 200,000 per cm, and no gap is given where it ends well below the cells' lowest transitions. The index is at 633 nm, from ε∞ in a finite field, with that spectrum's dispersion.", "check_against_measurements": {"summary": "Against measurements on dense films and bulk glasses of oxides and oxynitrides, this method's mean error, and its root-mean-square error in a change, were: density 1% low and 5% (45 cases); Young's modulus 18% low and 21% (29 cases); index 1% high and 3% (34 cases); dielectric constant κ 3% low and 37% (76 cases); Tauc gap 13% low and 23% (31 cases, and 1 with no value). Over amorphous materials of all sorts, they were 1% high and 2% for 50 bond lengths, and 1% high and 13% for 53 coordination numbers. No formation energy or thermal conductivity was compared.", "properties": {"density": {"bar": "met", "least_change_taken_as_resolved": "12%"}, "Young's modulus": {"bar": "missed, with an error in a change of 21% (23% among films), against a bar of 11% and 64% for predicting no change", "least_change_taken_as_resolved": "26%"}, "refractive index": {"bar": "missed, with an error in a change of 4.1% among films, against a bar of 3.5% and 19% for predicting no change", "least_change_taken_as_resolved": "7%"}, "dielectric constant κ": {"bar": "missed, with an error in a change of 37% (45% among films), against a bar of 15% and 90% for predicting no change", "least_change_taken_as_resolved": "57%"}, "Tauc gap": {"bar": "missed, with an error in a change of 23%, against a bar of 9% and 39% for predicting no change", "least_change_taken_as_resolved": "26%"}, "mean bond length": {"bar": "missed, with an error in a change of 2.7% among films, against a bar of 2% and 22% for predicting no change", "least_change_taken_as_resolved": "4%"}, "mean coordination number": {"bar": "missed, with an error in a change of 13% (15% among films), against a bar of 10% and 69% for predicting no change", "least_change_taken_as_resolved": "17%"}}}, "atoms_in_the_cell": {"Ge": 3, "La": 2, "O": 65, "Si": 5, "Ti": 23}, "density_g_per_cm3": 3.923, "youngs_modulus_gpa": 94.883, "mean_coordination": 5.364, "mean_bond_length_angstrom": 1.94, "formation_energy_ev_per_atom": -3.136, "bulk_modulus_gpa": 78.283, "shear_modulus_gpa": 36.55, "failures": [], "structure_from_the_learned_potential": {"cubic_cell_side_angstrom": 10.539, "positions_angstrom": {"Ge": [[0.718, 0.759, 6.152], [5.946, 10.028, 6.946], [3.092, 9.927, 7.79]], "La": [[5.805, 10.347, 10.338], [10.192, 7.487, 6.077]], "O": [[10.138, 9.356, 1.545], [7.391, 9.097, 7.598], [0.218, 9.845, 5.282], [8.926, 5.048, 6.392], [3.21, 2.228, 3.157], [10.072, 2.933, 1.434], [6.19, 7.137, 3.399], [9.837, 5.511, 1.927], [7.764, 9.779, 3.937], [0.152, 0.816, 10.037], [6.926, 0.639, 5.995], [8.046, 2.933, 4.941], [4.034, 4.112, 0.74], [4.052, 0.265, 6.509], [8.155, 7.313, 1.688], [10.177, 7.112, 10.502], [2.115, 8.441, 7.525], [1.672, 4.368, 1.927], [4.726, 5.393, 9.172], [0.513, 6.144, 7.938], [8.925, 4.37, 10.062], [8.308, 9.384, 10.04], [6.36, 4.999, 5.148], [6.674, 5.574, 0.625], [3.0, 3.257, 8.941], [2.425, 1.649, 0.699], [1.403, 8.826, 10.196], [4.237, 10.513, 3.826], [9.624, 0.974, 3.37], [10.398, 3.886, 3.88], [7.011, 1.469, 3.408], [5.991, 6.636, 7.154], [6.202, 2.781, 10.086], [8.229, 1.302, 0.654], [1.304, 6.452, 5.118], [9.73, 1.627, 6.066], [7.45, 3.552, 2.2], [5.683, 8.945, 5.5], [3.344, 0.351, 9.251], [3.354, 7.568, 9.579], [4.791, 9.071, 8.061], [5.222, 4.128, 2.784], [3.943, 6.875, 5.24], [5.187, 0.99, 1.738], [3.657, 9.602, 1.12], [6.049, 0.965, 8.274], [6.273, 9.176, 1.88], [6.574, 3.668, 7.613], [9.912, 8.049, 3.61], [8.397, 2.142, 8.653], [1.965, 1.603, 5.3], [1.722, 10.422, 2.869], [7.915, 7.273, 5.203], [1.6, 7.417, 1.987], [1.501, 0.5, 7.696], [8.091, 6.842, 8.928], [0.691, 3.656, 6.595], [2.112, 5.474, 9.702], [2.838, 5.189, 6.926], [4.296, 6.923, 1.542], [5.934, 7.896, 10.17], [5.082, 2.552, 5.05], [3.032, 4.653, 4.306], [0.571, 3.048, 9.124], [9.967, 8.68, 8.349]], "Si": [[2.728, 5.807, 5.414], [6.788, 2.395, 8.593], [3.487, 4.569, 9.813], [0.137, 4.187, 2.31], [8.357, 8.459, 8.702]], "Ti": [[8.232, 0.982, 4.906], [8.612, 6.023, 0.037], [10.226, 9.618, 10.248], [8.54, 2.031, 2.152], [7.122, 5.163, 6.781], [3.225, 0.675, 2.023], [6.351, 3.42, 4.105], [1.972, 1.641, 9.514], [0.097, 9.968, 3.293], [1.464, 4.532, 7.972], [6.085, 7.259, 1.502], [2.962, 7.995, 0.884], [10.369, 7.333, 1.836], [6.027, 3.94, 1.004], [5.949, 10.456, 3.118], [3.278, 3.973, 2.692], [5.7, 7.186, 5.256], [9.573, 2.563, 9.963], [5.036, 7.166, 8.807], [3.716, 1.358, 4.963], [7.958, 7.999, 3.564], [1.48, 7.388, 8.966], [9.771, 3.615, 5.556]]}}, "structure_relaxed_by_dft": {"cubic_cell_side_angstrom": 10.553, "positions_angstrom": {"Ge": [[0.72, 0.778, 6.16], [5.931, 10.05, 6.961], [3.09, 9.937, 7.804]], "La": [[5.818, 10.376, 10.365], [10.224, 7.515, 6.095]], "O": [[10.161, 9.373, 1.536], [7.35, 9.103, 7.641], [0.203, 9.875, 5.287], [8.936, 5.061, 6.405], [3.229, 2.233, 3.161], [10.079, 2.929, 1.426], [6.209, 7.144, 3.408], [9.85, 5.518, 1.908], [7.781, 9.804, 3.937], [0.165, 0.81, 10.054], [6.949, 0.631, 6.01], [8.057, 2.941, 4.963], [4.055, 4.12, 0.733], [4.064, 0.273, 6.521], [8.16, 7.335, 1.701], [10.146, 7.146, 10.525], [2.114, 8.437, 7.529], [1.671, 4.355, 1.915], [4.749, 5.41, 9.171], [0.531, 6.144, 7.96], [8.924, 4.363, 10.085], [8.309, 9.401, 10.07], [6.392, 5.019, 5.136], [6.681, 5.588, 0.653], [3.017, 3.251, 8.949], [2.442, 1.671, 0.705], [1.389, 8.804, 10.183], [4.247, 10.544, 3.839], [9.638, 0.977, 3.382], [10.393, 3.883, 3.869], [7.035, 1.486, 3.427], [6.024, 6.641, 7.151], [6.213, 2.789, 10.092], [8.236, 1.303, 0.65], [1.309, 6.447, 5.125], [9.743, 1.65, 6.075], [7.473, 3.557, 2.209], [5.693, 8.959, 5.509], [3.331, 0.329, 9.288], [3.382, 7.579, 9.604], [4.774, 9.071, 8.074], [5.237, 4.116, 2.776], [3.964, 6.867, 5.248], [5.198, 1.011, 1.746], [3.654, 9.623, 1.133], [6.046, 0.962, 8.285], [6.264, 9.187, 1.906], [6.574, 3.649, 7.601], [9.929, 8.074, 3.607], [8.406, 2.137, 8.666], [1.966, 1.612, 5.287], [1.713, 10.454, 2.877], [7.94, 7.298, 5.211], [1.597, 7.435, 1.973], [1.504, 0.508, 7.704], [8.077, 6.856, 8.97], [0.693, 3.651, 6.595], [2.136, 5.475, 9.705], [2.848, 5.162, 6.92], [4.298, 6.933, 1.556], [5.942, 7.915, 10.198], [5.108, 2.557, 5.058], [3.046, 4.654, 4.296], [0.579, 3.055, 9.147], [9.939, 8.702, 8.345]], "Si": [[2.74, 5.803, 5.412], [6.793, 2.389, 8.6], [3.513, 4.567, 9.815], [0.133, 4.187, 2.302], [8.34, 8.475, 8.725]], "Ti": [[8.246, 0.989, 4.925], [8.607, 6.025, 0.049], [10.227, 9.627, 10.251], [8.553, 2.022, 2.157], [7.132, 5.151, 6.783], [3.21, 0.682, 2.039], [6.371, 3.432, 4.104], [1.979, 1.643, 9.537], [0.083, 9.981, 3.294], [1.467, 4.519, 7.971], [6.087, 7.272, 1.519], [2.971, 8.007, 0.888], [10.379, 7.344, 1.834], [6.05, 3.937, 1.011], [5.95, 10.498, 3.118], [3.289, 3.975, 2.68], [5.718, 7.202, 5.264], [9.587, 2.572, 9.977], [5.073, 7.181, 8.813], [3.73, 1.376, 4.978], [7.972, 8.023, 3.574], [1.531, 7.376, 8.975], [9.78, 3.631, 5.561]]}}, "run_times": ["melt and quench on the learned potential PET-MAD-S 1.6, 6 runs (98 to 101 atoms): 3,969 to 5,266 s each on 4 vCPUs (AMD EPYC, Intel Xeon).", "r²SCAN+rVV10 relaxation in VASP, 6 runs (98 to 101 atoms): 517 to 8,146 s each on 16 vCPUs (AMD EPYC, Intel Xeon).", "r²SCAN response to a field in VASP, 4 runs (98 to 101 atoms): 1,509 to 2,086 s each on 16 vCPUs (AMD EPYC, Intel Xeon).", "r²SCAN+rVV10 force constants in VASP, 4 runs (98 to 101 atoms): 1,121 to 1,933 s each on 16 vCPUs (AMD EPYC, Intel Xeon).", "r²SCAN+rVV10 elastic constants in VASP, 6 runs (98 to 101 atoms): 2,602 to 4,792 s each on 16 vCPUs (AMD EPYC, Intel Xeon).", "HSE06 levels in VASP, 4 runs (98 to 101 atoms): 204 to 442 s each on 16 vCPUs (AMD EPYC, Intel Xeon).", "r²SCAN optical spectrum in VASP, 4 runs (98 to 101 atoms): 623 to 1,126 s each on 16 vCPUs (AMD EPYC, Intel Xeon)."]}